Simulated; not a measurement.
{"formula": "C6H18MnN4Se3Sn", "space_group": "P-1", "property": "surface energy and band edges", "of": {"face": "(1 0 -1)", "termination": "H (out of 3 H), with 3 H (out of NH3Se) at 0.24 Å, CH (out of C2H2Se) at 0.65 Å, H at 0.83 Å, 2 C at 1.12 Å, C at 1.44 Å, H at 1.54 Å, H at 1.73 Å, N (out of NH) at 1.87 Å, NH (out of MnCNH3) at 2.11 Å, NH (out of NH2) at 2.29 Å, H (out of NH2) at 2.56 Å, MnCH2 (out of MnCNH3) at 2.89 Å, H (out of NH) at 3.05 Å, CHSe (out of C2H2Se) at 4.27 Å, Se at 4.48 Å, NSe (out of NH3Se) at 4.66 Å, 2 H (out of 3 H) at 4.90 Å and H at 5.43 Å beneath it as cut"}, "method": {"name": "r²SCAN+rVV10 on a slab", "program": "dft"}, "notes": ["The cut isn't flat, but goes round some atoms.", "The slab is bare and stoichiometric. A learned potential (PET-OMat) chose its cut and starting positions, from which r²SCAN+rVV10 relaxed it, with its middle held.", "The values leave out spin–orbit coupling.", "The remaining notes are on the crystal's structure and ground state.", "Without a U, the gap in r²SCAN+rVV10 of a compound with moments on an open d shell can be several times too narrow.", "r²SCAN+rVV10 can choose the wrong magnetic order, or give one to a crystal that really has none."], "caution": "Some of these results are doubtful; see the notes after them.", "values": {"surface_energy_J_per_m2": null, "ionisation_energy_eV": null, "electron_affinity_eV": null}, "structure": {"cell": {"a": 7.692, "b": 8.119, "c": 12.379, "alpha": 96.93, "beta": 105.54, "gamma": 107.49}, "sites": [["N", "2i", 0.0369, 0.1814, 0.2324], ["N", "2i", 0.2268, 0.8294, 0.643], ["N", "2i", 0.3333, 0.642, 0.8125], ["N", "2i", 0.3437, 0.1568, 0.795], ["H", "2i", 0.0206, 0.2481, 0.5054], ["H", "2i", 0.0249, 0.9518, 0.5899], ["H", "2i", 0.0665, 0.0666, 0.2277], ["H", "2i", 0.108, 0.2539, 0.1854], ["H", "2i", 0.1116, 0.4125, 0.3546], ["H", "2i", 0.1196, 0.554, 0.5923], ["H", "2i", 0.2107, 0.5339, 0.7957], ["H", "2i", 0.2531, 0.2815, 0.3984], ["H", "2i", 0.2302, 0.1989, 0.7941], ["H", "2i", 0.2557, 0.1908, 0.6264], ["H", "2i", 0.3013, 0.6569, 0.5349], ["H", "2i", 0.3519, 0.9724, 0.5333], ["H", "2i", 0.418, 0.5064, 0.6876], ["H", "2i", 0.4316, 0.6296, 0.8818], ["H", "2i", 0.4606, 0.2462, 0.8577], ["H", "2i", 0.4572, 0.2632, 0.2644], ["H", "2i", 0.5075, 0.2575, 0.6877], ["H", "2i", 0.5133, 0.9691, 0.6645], ["Mn", "2i", 0.2844, 0.896, 0.8439], ["Sn", "2i", 0.0999, 0.7088, 0.0974], ["C", "2i", 0.0283, 0.8177, 0.5859], ["C", "2i", 0.1068, 0.2762, 0.3532], ["C", "2i", 0.2569, 0.6619, 0.6122], ["C", "2i", 0.3712, 0.1567, 0.6809], ["C", "2i", 0.3723, 0.9789, 0.6254], ["C", "2i", 0.4013, 0.6335, 0.7121], ["Se", "2i", 0.0814, 0.7542, 0.2939], ["Se", "2i", 0.2349, 0.4567, 0.0574], ["Se", "2i", 0.2905, 0.9867, 0.0537]], "relaxed_in": "r²SCAN+rVV10", "starting_structure": "a measured one from the Crystallography Open Database", "slab": {"atoms": 198, "thickness_A": 21.1, "surface_cell": {"a": 8.12, "b": 12.7, "gamma": 107.4}}}, "ground_state": {"method": "r²SCAN+rVV10", "program": "dft", "energy_above_hull_meV_per_atom": 74, "magnetic_order": "antiferromagnetic"}, "notes_on_the_results": {"notes": ["More than 3.5 Å below the face, neighbouring atoms move 0.5 Å against each other as the slab relaxes, so it may no longer be a piece of this crystal. So its figures are unreliable, and none is given as a value.", "The cut breaks 2.0 Mn–Se (2.97 Å) bonds per nm², besides 2.0 H···Se (2.66 Å) hydrogen bonds, for the two new faces together."], "on_the_method": {"known_error": "None applies, since it gives no value."}}, "run_times": {"this_property": ["The learned potential PET-OMat, first guess at the structure, which DFT may not use (66 atoms): 21 s on 4 vCPUs (Intel Xeon).", "The learned potential PET-OMat, screening and relaxations of candidate slabs, 6 runs: from 8 s (at most 96 atoms) to 24 min (at most 200 atoms, 12 faces) on 16 vCPUs, summing to 45 min.", "r²SCAN+rVV10 relaxation in a fixed cell, 5 runs (spin-polarised, cell with vacuum): from 47 s (66 atoms, 6 k-points, 6 steps) to 10 min (198 atoms, 4 k-points, 19 steps) on 16 vCPUs (AMD EPYC), summing to 19 min.", "r²SCAN+rVV10 single point, 9 runs (spin-polarised): from 20 s (66 atoms, 4 k-points, cell with vacuum) to 2.6 min (198 atoms, 6 k-points, cell with vacuum) on 16 vCPUs (AMD EPYC), summing to 7.4 min.", "r²SCAN+rVV10 single point with band energies, 3 runs (spin-polarised): from 26 s (66 atoms, 18 k-points, bands at 1 k-point) to 6.4 min (198 atoms, 6 k-points, bands at 17 k-points, cell with vacuum) on 16 vCPUs (AMD EPYC), summing to 8.9 min.", "HSE06 single point with band energies (66 atoms, 18 k-points, bands at 2 k-points, spin-polarised): 2.4 min on 32 vCPUs (Intel Xeon).", "HSE06 single point (66 atoms, 4 k-points, spin-polarised, cell with vacuum): 59 s on 16 vCPUs (AMD EPYC).", "Together these used 23 vCPU-hours.", "These runs were for 3 cuts of its faces together."]}}